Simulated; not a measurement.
{"material": "β-Al₀.₇₅Ga₁.₂₅O₃/β-Al₁.₅Ga₀.₅O₃ on β-Al₀.₇₅Ga₁.₂₅O₃(−201)", "family": "junctions of β-Ga₂O₃'s alloys", "design": {"substrate": "beta-Al0.75Ga1.25O3", "face": "-201", "first": "beta-Al0.75Ga1.25O3", "second": "beta-Al1.5Ga0.5O3"}, "junction": "β-Al₀.₇₅Ga₁.₂₅O₃/β-Al₁.₅Ga₀.₅O₃ on β-Al₀.₇₅Ga₁.₂₅O₃(−201)", "structure": "β-gallia", "substrate": "β-Al₀.₇₅Ga₁.₂₅O₃", "face": "(−201)", "method": {"program": "dft", "version": "0.2.0 for most permittivities and relaxations of superlattices", "settings": "PAW at 520 eV. Each layer is relaxed in r²SCAN as a strained bulk crystal. Its band edges are those of a dielectric-dependent hybrid, which is PBE0 with its share of exact exchange set once to the inverse of the layer's electronic permittivity in r²SCAN. r²SCAN adds the shifts from a finer k-mesh and from spin–orbit coupling. The potentials at the atoms of an r²SCAN superlattice line up the two layers, whose middles are held while the interfaces relax, and the barriers are the mean of its two interfaces'."}, "check_against_measurements": {"summary": "The barrier for electrons was compared with 10 measured junctions of β-(Al,Ga)₂O₃ on β-Ga₂O₃ (Bhuiyan et al., 2020, 2021 and 2023; Wakabayashi et al., 2018), each a valence offset from photoemission plus measured gaps, with up to 52% Al, which was rounded to eighths. Its mean error was 0.07 eV in a value and 0.12 eV in a change between two junctions, but nine of the ten come from one laboratory and are uncertain by 0.15 to 0.2 eV, and four are on (100), which isn't offered here since its calculated value depends by up to 0.2 eV on where the alloy's cell is cut. The barrier for holes, on which the type of alignment rests, failed its check, and the face's effect, alloys with In or more Al, other substrates and the gaps are unchecked.", "properties": {"barrier for electrons": {"bar": "met", "least_change_taken_as_resolved": "0.2 eV"}}, "failed": {"barrier for holes": "an error in a change of 0.133 eV, against a bar of 0.06 and 0.125 for predicting no change"}}, "warnings": "An alloy is one small ordered cell, the interfaces are undoped, and the atoms don't vibrate. Whether a layer could be grown, or would relax its strain, separate or take another structure, is untested.", "definitions": "The barrier for electrons is the second layer's conduction edge less the first's, and that for holes is the first's valence edge less the second's. Of the four methods, the last is the result, and the only one that the check against measurements speaks of. The substrate only sets the lattice in the plane. Strain is positive under tension, against a lattice that in an alloy is interpolated linearly between calculated ones.", "barriers_from_the_first_layer_into_the_second_eV": {"r²SCAN": {"electrons": 0.604, "holes": 0.048}, "HSE06": {"electrons": 0.558, "holes": 0.081}, "dielectric-dependent hybrid": {"electrons": 0.653, "holes": 0.261}, "that hybrid with spin–orbit coupling": {"electrons": 0.653, "holes": 0.261}}, "calculated_alignment": "straddling (type I)", "layers": [{"material": "β-Al₀.₇₅Ga₁.₂₅O₃", "is_an_ordered_model_of_an_alloy": true, "strains_along_the_cell_vectors_in_the_plane_percent": [0.0, 0.0], "principal_strains_in_the_plane_percent": [-0.0, 0.0], "strain_along_the_growth_percent": -0.1, "mean_bonds_A": {"Al–O": 1.936, "Ga–O": 1.988, "Ga–O in tetrahedra": 1.843}, "electronic_permittivity_r2scan": 3.45, "share_of_exact_exchange": 0.29, "orbitals_of_the_edges_r2scan": {"valence": {"O 2p": 0.985, "Ga 4p": 0.005}, "conduction": {"O 2s": 0.309, "O 2p": 0.052, "Al 3s": 0.131, "Ga 4s": 0.496, "Ga 4p": 0.011}}, "gap_eV": {"r²SCAN": 3.66, "HSE06": 4.795, "dielectric-dependent hybrid": 5.946, "that hybrid with spin–orbit coupling": 5.946}, "structure_before_relaxing_A": {"symbols": ["O", "O", "O", "O", "O", "O", "O", "O", "O", "O", "O", "O", "Al", "Al", "Al", "Ga", "Ga", "Ga", "Ga", "Ga"], "cell": [[14.530355, 0.0, 0.0], [0.0, 2.991, 0.0], [3.385299, 0.0, 4.632968]], "positions": [[3.248361, 0.0, 1.005354], [10.513539, 1.4955, 1.005354], [12.877612, 0.0, 1.019253], [5.612435, 1.4955, 1.019253], [8.104161, 0.0, 1.227737], [15.369338, 1.4955, 1.227737], [9.811494, 0.0, 3.405232], [2.546316, 1.4955, 3.405232], [5.038042, 0.0, 3.613715], [12.30322, 1.4955, 3.613715], [14.667293, 0.0, 3.627614], [7.402115, 1.4955, 3.627614], [4.960633, 0.0, 0.027798], [12.22581, 1.4955, 0.027798], [12.955022, 0.0, 4.60517], [5.689844, 1.4955, 4.60517], [14.525964, 0.0, 1.783693], [7.260786, 1.4955, 1.783693], [3.389691, 0.0, 2.849275], [10.654869, 1.4955, 2.849275]]}, "structure_after_relaxing_A": {"symbols": ["O", "O", "O", "O", "O", "O", "O", "O", "O", "O", "O", "O", "Al", "Al", "Al", "Ga", "Ga", "Ga", "Ga", "Ga"], "cell": [[14.530355, 0.0, 0.0], [0.0, 2.991, 0.0], [3.400521, 0.0, 4.628432]], "positions": [[3.30967, 0.0, 0.994753], [10.526318, 1.4955, 0.982603], [12.834397, -0.0, 0.978918], [5.634833, 1.4955, 0.960119], [8.169045, 0.0, 1.182758], [15.360986, 1.4955, 1.227506], [9.8053, -0.0, 3.434029], [2.484956, 1.4955, 3.448202], [5.045554, 0.0, 3.590169], [12.34493, 1.4955, 3.650314], [14.651813, -0.0, 3.663766], [7.463234, 1.4955, 3.630323], [4.983233, 0.0, 0.006579], [12.187072, 1.4955, 0.017286], [12.986384, 0.0, 4.624654], [5.713188, 1.4955, 4.613588], [14.468438, -0.0, 1.803399], [7.278857, 1.4955, 1.768512], [3.368653, -0.0, 2.856913], [10.691898, 1.4955, 2.849924]]}}, {"material": "β-Al₁.₅Ga₀.₅O₃", "is_an_ordered_model_of_an_alloy": true, "strains_along_the_cell_vectors_in_the_plane_percent": [1.43, 1.67], "principal_strains_in_the_plane_percent": [1.43, 1.67], "strain_along_the_growth_percent": -1.01, "mean_bonds_A": {"Al–O": 1.946, "Al–O in tetrahedra": 1.78, "Ga–O in tetrahedra": 1.846}, "electronic_permittivity_r2scan": 3.17, "share_of_exact_exchange": 0.315, "orbitals_of_the_edges_r2scan": {"valence": {"O 2p": 0.977, "Al 3p": 0.011}, "conduction": {"O 2s": 0.301, "O 2p": 0.081, "Al 3s": 0.272, "Al 3p": 0.014, "Ga 4s": 0.331}}, "gap_eV": {"r²SCAN": 4.312, "HSE06": 5.433, "dielectric-dependent hybrid": 6.859, "that hybrid with spin–orbit coupling": 6.859}, "structure_before_relaxing_A": {"symbols": ["O", "O", "O", "O", "O", "O", "O", "O", "O", "O", "O", "O", "Al", "Al", "Al", "Al", "Al", "Ga", "Al", "Ga"], "cell": [[14.530355, 0.0, 0.0], [0.0, 2.991, 0.0], [3.313194, 0.0, 4.533289]], "positions": [[3.232715, 0.0, 0.983724], [10.497892, 1.4955, 0.983724], [12.861749, 0.0, 0.997324], [5.596572, 1.4955, 0.997324], [8.085053, 0.0, 1.201322], [15.35023, 1.4955, 1.201322], [9.758497, 0.0, 3.331968], [2.493319, 1.4955, 3.331968], [4.9818, 0.0, 3.535966], [12.246978, 1.4955, 3.535966], [14.610835, 0.0, 3.549566], [7.345657, 1.4955, 3.549566], [4.9602, 0.0, 0.0272], [12.225378, 1.4955, 0.0272], [12.88335, 0.0, 4.50609], [5.618172, 1.4955, 4.50609], [14.498203, 0.0, 1.745316], [7.233026, 1.4955, 1.745316], [3.345347, 0.0, 2.787973], [10.610524, 1.4955, 2.787973]]}, "structure_after_relaxing_A": {"symbols": ["O", "O", "O", "O", "O", "O", "O", "O", "O", "O", "O", "O", "Al", "Al", "Al", "Al", "Al", "Ga", "Al", "Ga"], "cell": [[14.530355, 0.0, 0.0], [0.0, 2.991, 0.0], [3.39141, 0.0, 4.529193]], "positions": [[3.241822, -0.0, 1.018893], [10.574395, 1.4955, 0.944735], [12.953738, 0.0, 0.923368], [5.583313, 1.4955, 0.973707], [8.170483, 0.0, 1.1508], [15.35029, 1.4955, 1.213291], [9.751283, -0.0, 3.378393], [2.571476, 1.4955, 3.315902], [4.968028, -0.0, 3.605825], [12.338453, 1.4955, 3.555486], [14.679943, 0.0, 3.5103], [7.347371, 1.4955, 3.584458], [4.904323, -0.0, 0.032704], [12.262009, 1.4955, -0.016034], [13.017443, 0.0, 4.496489], [5.659757, 1.4955, 4.545227], [14.537829, 0.0, 1.712937], [7.259786, 1.4955, 1.7163], [3.383937, -0.0, 2.816256], [10.66198, 1.4955, 2.812893]]}}], "superlattice": {"thicknesses_A": {"β-Al₀.₇₅Ga₁.₂₅O₃": 13.9, "β-Al₁.₅Ga₀.₅O₃": 13.6}, "atoms_held": [1, 4, 7, 10, 13, 16, 19, 22, 25, 28, 31, 34, 37, 40, 43, 46, 49, 52, 55, 58, 61, 64, 67, 70, 73, 76, 79, 82, 85, 88, 91, 94, 97, 100, 103, 106, 109, 112, 115, 118], "structure_before_relaxing_A": {"symbols": ["O", "O", "O", "O", "O", "O", "O", "O", "O", "O", "O", "O", "O", "O", "O", "O", "O", "O", "O", "O", "O", "O", "O", "O", "O", "O", "O", "O", "O", "O", "O", "O", "O", "O", "O", "O", "Al", "Al", "Al", "Al", "Al", "Al", "Al", "Al", "Al", "Ga", "Ga", "Ga", "Ga", "Ga", "Ga", "Ga", "Ga", "Ga", "Ga", "Ga", "Ga", "Ga", "Ga", "Ga", "O", "O", "O", "O", "O", "O", "O", "O", "O", "O", "O", "O", "O", "O", "O", "O", "O", "O", "O", "O", "O", "O", "O", "O", "O", "O", "O", "O", "O", "O", "O", "O", "O", "O", "O", "O", "Al", "Al", "Al", "Al", "Al", "Al", "Al", "Al", "Al", "Al", "Al", "Al", "Al", "Al", "Al", "Ga", "Ga", "Ga", "Al", "Al", "Al", "Ga", "Ga", "Ga"], "cell": [[14.530355, 0.0, 0.0], [0.0, 2.991, 0.0], [5.845438, 0.0, 27.472875]], "positions": [[3.30967, 0.0, 0.994753], [6.710191, 0.0, 5.623185], [10.110712, 0.0, 10.251617], [10.526318, 1.4955, 0.982603], [13.926839, 1.4955, 5.611035], [2.797005, 1.4955, 10.239467], [12.834397, 0.0, 0.978918], [1.704563, 0.0, 5.60735], [5.105084, 0.0, 10.235782], [5.634833, 1.4955, 0.960119], [9.035354, 1.4955, 5.588551], [12.435875, 1.4955, 10.216983], [8.169045, 0.0, 1.182758], [11.569566, 0.0, 5.81119], [14.970087, 0.0, 10.439622], [0.830631, 1.4955, 1.227506], [4.231152, 1.4955, 5.855938], [7.631673, 1.4955, 10.48437], [9.8053, 0.0, 3.434029], [13.205821, 0.0, 8.062461], [16.606342, 0.0, 12.690893], [2.484956, 1.4955, 3.448202], [5.885477, 1.4955, 8.076634], [9.285998, 1.4955, 12.705066], [5.045554, 0.0, 3.590169], [8.446075, 0.0, 8.218601], [11.846596, 0.0, 12.847033], [12.34493, 1.4955, 3.650314], [15.745451, 1.4955, 8.278746], [4.615617, 1.4955, 12.907178], [14.651813, 0.0, 3.663766], [3.521979, 0.0, 8.292198], [6.9225, 0.0, 12.92063], [7.463234, 1.4955, 3.630323], [10.863755, 1.4955, 8.258755], [14.264276, 1.4955, 12.887187], [4.983233, 0.0, 0.006579], [8.383754, 0.0, 4.635011], [11.784275, 0.0, 9.263443], [12.187072, 1.4955, 0.017286], [1.057238, 1.4955, 4.645718], [4.457759, 1.4955, 9.27415], [12.986384, 0.0, 4.624654], [16.386905, 0.0, 9.253086], [5.257071, 0.0, 13.881518], [5.713188, 1.4955, 4.613588], [9.113709, 1.4955, 9.24202], [12.51423, 1.4955, 13.870452], [14.468438, 0.0, 1.803399], [3.338604, 0.0, 6.431831], [6.739125, 0.0, 11.060263], [7.278857, 1.4955, 1.768512], [10.679378, 1.4955, 6.396944], [14.079899, 1.4955, 11.025376], [3.368653, 0.0, 2.856913], [6.769174, 0.0, 7.485345], [10.169695, 0.0, 12.113777], [10.691898, 1.4955, 2.849924], [14.092419, 1.4955, 7.478356], [2.962585, 1.4955, 12.106788], [13.443385, 0.0, 14.904189], [16.834795, 0.0, 19.433382], [5.69585, 0.0, 23.962575], [6.245603, 1.4955, 14.830031], [9.637013, 1.4955, 19.359224], [13.028423, 1.4955, 23.888417], [8.624946, 0.0, 14.808664], [12.016356, 0.0, 19.337857], [15.407766, 0.0, 23.86705], [15.784876, 1.4955, 14.859003], [4.645931, 1.4955, 19.388196], [8.037341, 1.4955, 23.917389], [3.841691, 0.0, 15.036096], [7.233101, 0.0, 19.565289], [10.624511, 0.0, 24.094482], [11.021498, 1.4955, 15.098587], [14.412908, 1.4955, 19.62778], [17.804318, 1.4955, 24.156973], [5.422491, 0.0, 17.263689], [8.813901, 0.0, 21.792882], [12.205311, 0.0, 26.322075], [12.773039, 1.4955, 17.201198], [16.164449, 1.4955, 21.730391], [19.555859, 1.4955, 26.259584], [15.169591, 0.0, 17.491121], [18.561001, 0.0, 22.020314], [7.422056, 0.0, 26.549507], [8.009661, 1.4955, 17.440782], [11.401071, 1.4955, 21.969975], [14.792481, 1.4955, 26.499168], [10.351151, 0.0, 17.395596], [13.742561, 0.0, 21.924789], [17.133971, 0.0, 26.453982], [17.548934, 1.4955, 17.469754], [6.409989, 1.4955, 21.998947], [9.801399, 1.4955, 26.52814], [15.105886, 0.0, 13.918], [3.966941, 0.0, 18.447193], [7.358351, 0.0, 22.976386], [7.933217, 1.4955, 13.869262], [11.324627, 1.4955, 18.398455], [14.716037, 1.4955, 22.927648], [8.688651, 0.0, 18.381785], [12.080061, 0.0, 22.910978], [15.471471, 0.0, 27.440171], [15.86132, 1.4955, 18.430523], [19.25273, 1.4955, 22.959716], [2.268347, 1.4955, 0.016034], [10.209037, 0.0, 15.598233], [13.600447, 0.0, 20.127426], [16.991857, 0.0, 24.656619], [17.461349, 1.4955, 15.601596], [6.322404, 1.4955, 20.130789], [9.713814, 1.4955, 24.659982], [13.5855, 0.0, 16.701552], [16.97691, 0.0, 21.230745], [5.837965, 0.0, 25.759938], [6.333188, 1.4955, 16.698189], [9.724598, 1.4955, 21.227382], [13.116008, 1.4955, 25.756575]]}, "structure_after_relaxing_A": {"symbols": ["O", "O", "O", "O", "O", "O", "O", "O", "O", "O", "O", "O", "O", "O", "O", "O", "O", "O", "O", "O", "O", "O", "O", "O", "O", "O", "O", "O", "O", "O", "O", "O", "O", "O", "O", "O", "Al", "Al", "Al", "Al", "Al", "Al", "Al", "Al", "Al", "Ga", "Ga", "Ga", "Ga", "Ga", "Ga", "Ga", "Ga", "Ga", "Ga", "Ga", "Ga", "Ga", "Ga", "Ga", "O", "O", "O", "O", "O", "O", "O", "O", "O", "O", "O", "O", "O", "O", "O", "O", "O", "O", "O", "O", "O", "O", "O", "O", "O", "O", "O", "O", "O", "O", "O", "O", "O", "O", "O", "O", "Al", "Al", "Al", "Al", "Al", "Al", "Al", "Al", "Al", "Al", "Al", "Al", "Al", "Al", "Al", "Ga", "Ga", "Ga", "Al", "Al", "Al", "Ga", "Ga", "Ga"], "cell": [[14.530355, 0.0, 0.0], [0.0, 2.991, 0.0], [5.845438, 0.0, 27.472875]], "positions": [[3.243707, -0.0, 0.987206], [6.710191, 0.0, 5.623185], [10.114328, -0.0, 10.244355], [10.557935, 1.4955, 0.967019], [13.926839, 1.4955, 5.611035], [2.794661, 1.4955, 10.237483], [12.87841, 0.0, 0.948487], [1.704563, 0.0, 5.60735], [5.104214, -0.0, 10.235841], [5.601607, 1.4955, 0.987895], [9.035354, 1.4955, 5.588551], [12.431286, 1.4955, 10.217995], [8.168598, -0.0, 1.179056], [11.569566, 0.0, 5.81119], [14.968066, -0.0, 10.442419], [0.885522, 1.4955, 1.226385], [4.231152, 1.4955, 5.855938], [7.628975, 1.4955, 10.472773], [9.80587, -0.0, 3.424278], [13.205821, 0.0, 8.062461], [16.602092, -0.0, 12.689002], [2.487974, 1.4955, 3.458978], [5.885477, 1.4955, 8.076634], [9.289124, 1.4955, 12.672383], [5.038586, -0.0, 3.586085], [8.446075, 0.0, 8.218601], [11.842788, 0.0, 12.86976], [12.344423, 1.4955, 3.647704], [15.745451, 1.4955, 8.278746], [4.619875, 1.4955, 12.891025], [14.653397, -0.0, 3.656371], [3.521979, 0.0, 8.292198], [6.935623, 0.0, 12.911655], [7.461906, 1.4955, 3.628462], [10.863755, 1.4955, 8.258755], [14.249629, 1.4955, 12.887982], [4.927055, -0.0, 0.047248], [8.383754, 0.0, 4.635011], [11.781973, -0.0, 9.258214], [12.229903, 1.4955, -0.013204], [1.057238, 1.4955, 4.645718], [4.458892, 1.4955, 9.272512], [12.986604, -0.0, 4.619261], [16.386905, 0.0, 9.253086], [5.273109, -0.0, 13.854668], [5.708638, 1.4955, 4.609466], [9.113709, 1.4955, 9.24202], [12.502633, 1.4955, 13.898474], [14.510661, 0.0, 1.789461], [3.338604, 0.0, 6.431831], [6.742796, -0.0, 11.053755], [7.270859, 1.4955, 1.766352], [10.679378, 1.4955, 6.396944], [14.074271, 1.4955, 11.023741], [3.35843, -0.0, 2.850114], [6.769174, 0.0, 7.485345], [10.179402, 0.0, 12.10261], [10.695372, 1.4955, 2.841622], [14.092419, 1.4955, 7.478356], [2.960248, 1.4955, 12.10135], [13.510683, 0.0, 14.910416], [16.834795, 0.0, 19.433382], [5.692974, 0.0, 23.970868], [6.214167, 1.4955, 14.845616], [9.637013, 1.4955, 19.359224], [13.030655, 1.4955, 23.890503], [8.580088, -0.0, 14.837467], [12.016356, 0.0, 19.337857], [15.407546, 0.0, 23.867752], [15.818803, 1.4955, 14.829855], [4.645931, 1.4955, 19.388196], [8.04253, 1.4955, 23.916305], [3.843303, 0.0, 15.039629], [7.233101, 0.0, 19.565289], [10.627363, 0.0, 24.0909], [10.96373, 1.4955, 15.099781], [14.412908, 1.4955, 19.62778], [17.804573, 1.4955, 24.165166], [5.421146, 0.0, 17.273206], [8.813901, 0.0, 21.792882], [12.210183, 0.0, 26.323499], [12.770774, 1.4955, 17.190178], [16.164449, 1.4955, 21.730391], [19.550645, 1.4955, 26.289066], [15.175143, 0.0, 17.495767], [18.561001, 0.0, 22.020314], [7.427076, -0.0, 26.532031], [8.009364, 1.4955, 17.444289], [11.401071, 1.4955, 21.969975], [14.788738, 1.4955, 26.515388], [10.348874, 0.0, 17.402713], [13.742561, 0.0, 21.924789], [17.121599, -0.0, 26.462062], [17.549991, 1.4955, 17.471205], [6.409989, 1.4955, 21.998947], [9.816629, 1.4955, 26.525869], [15.163213, 0.0, 13.875595], [3.966941, 0.0, 18.447193], [7.360948, 0.0, 22.982176], [7.89031, 1.4955, 13.898622], [11.324627, 1.4955, 18.398455], [14.714575, 1.4955, 22.929512], [8.687688, 0.0, 18.387681], [12.080061, 0.0, 22.910978], [15.45551, 0.0, 27.46778], [15.865978, 1.4955, 18.434611], [19.25273, 1.4955, 22.959716], [2.281991, 1.4955, -0.007781], [10.165359, -0.0, 15.611877], [13.600447, 0.0, 20.127426], [16.987694, -0.0, 24.662822], [17.470457, 1.4955, 15.603415], [6.322404, 1.4955, 20.130789], [9.720417, 1.4955, 24.660925], [13.595936, 0.0, 16.707013], [16.97691, 0.0, 21.230745], [5.830905, 0.0, 25.771999], [6.329396, 1.4955, 16.707069], [9.724598, 1.4955, 21.227382], [13.118944, 1.4955, 25.761871]]}}, "run_times": ["r²SCAN relaxation of a strained layer in the DFT code, 2 runs (20 atoms): 27 to 56 s each on 16 vCPUs (AMD EPYC, Intel Xeon).", "r²SCAN bands and permittivity of a strained layer in the DFT code, 2 runs (20 atoms): 37 to 48 s each on 16 vCPUs (AMD EPYC).", "r²SCAN, HSE06, dielectric-dependent hybrid and spin–orbit levels of a strained layer in the DFT code, 2 runs (20 atoms): 89 to 91 s each on 16 vCPUs (AMD EPYC).", "r²SCAN relaxation of the superlattice (120 atoms): 60 s on 16 vCPUs (AMD EPYC)."]}